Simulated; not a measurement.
{"formula": "BaRuF6", "space_group": "R-3m", "property": "Bader charges", "method": {"name": "r²SCAN, with Bader's analysis of the density", "program": "our DFT code", "known_error": "In our tests on over 100 crystals, our DFT code's and VASP's mean charges of an element differed by 0.01 e in the median, and by about 0.3 e at most, in perchlorates, where our DFT code's match a calculation with all the electrons."}, "notes": ["A Bader charge is not an oxidation state: in a salt it's usually smaller, and in an alloy it also counts how the atoms share the space.", "Our own script averages the atoms' charges, and gives any maximum of the density on a bond between two like atoms of a non-metal or metalloid to those atoms.", "The remaining notes are on the crystal's structure and ground state.", "r²SCAN can choose the wrong magnetic order, or give one to a crystal that really has none."], "caution": "The crystal's structure or ground state is in some doubt; see the notes after the results.", "structure": {"cell": {"a": 7.496, "c": 7.205}, "sites": [["Ba", "3a", 0, 0, 0], ["Ru", "3b", 0, 0, 0.5], ["F", "18h", 0.1183, 0.8817, 0.6607]], "relaxed_in": "r²SCAN", "starting_structure": "a calculated one, made by putting other elements into a structure from the Materials Project or the Crystallography Open Database and relaxing it with the learned potential PET-OMat"}, "values": {"mean_charges_e": {"Ba": 1.79, "Ru": 2.2, "F": -0.67}, "mean_basin_volumes_Å3": {"Ba": 23.0, "Ru": 10.4, "F": 13.9}}, "ground_state": {"method": "r²SCAN", "program": "our DFT code", "energy_above_hull_meV_per_atom": 0, "magnetic_order": "antiferromagnetic"}, "notes_on_the_results": {"notes": ["The remaining notes are on the crystal's structure and ground state.", "In its magnetic order, a distortion strains the crystal by up to 1.6% and shifts atoms by up to 0.01 Å, which is averaged out in the structure that is given.", "Without a U, the gap in r²SCAN of a compound with moments on an open d shell can be several times too narrow.", "The ground state leaves out spin–orbit coupling, which is strong on Ru, and can change or remove the moments, and with them the order and any gap."]}, "run_times": {"this_property": ["Our DFT code, r²SCAN single point with Bader charges (16 atoms, 216 k-points, spin-polarised): 34 s on 16 vCPUs (AMD EPYC)."]}}